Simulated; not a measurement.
{"formula": "Sc3Al", "space_group": "Pm-3m", "property": "relaxed structure and formation energy", "method": {"name": "r²SCAN", "program": "dft", "known_error": "On alloys and other crystals with few anions or none in our tests, it missed measured formation enthalpies by 0.05 eV per atom and volumes by 1.5% on average. Its competing phases and elements may have used any of our builds. Put on one zero, their energies agreed within 0.13 meV per atom in nine of ten, but about one magnetic run in fifty ended in another state."}, "notes": ["A learned potential took the relaxation's first steps, and DFT finished it. No distortion of lower symmetry was looked for, except any that an order of spins or orbitals brings, so the crystal may be unstable against one.", "The hull is built from a list of measured and predicted phases of these elements, in the same method. Most of those were relaxed by a learned potential and then loosely by DFT, which in a few left the potential's cell as it was.", "In our tests the cohesive energies of 22 transition metals missed by 0.4 eV per atom on average, and a compound carries its elements' errors in proportion.", "The states at the Fermi level are averaged over about 0.1 eV.", "The formation energy is relative to hcp Sc (ferromagnetic in r²SCAN, unlike the real metal; the moments lower that metal by about 40 meV per Sc atom) and fcc Al.", "The relaxed crystal is itself among the listed phases, one from the Materials Project.", "r²SCAN can give a metal moments that are too large, or that the real one lacks, and can choose the wrong order."], "caution": "Some of these results are doubtful; see the notes after them.", "structure": {"cell": {"a": 4.441}, "sites": [["Sc", "3c", 0, 0.5, 0.5], ["Al", "1a", 0, 0, 0]], "relaxed_in": "r²SCAN", "before_relaxation": {"source": "a calculated one from the Open Quantum Materials Database", "space_group": "Pm-3m", "cell": {"a": 4.419}, "sites": [["Sc", "3c", 0, 0.5, 0.5], ["Al", "1a", 0, 0, 0]]}}, "values": {"formation_energy_eV_per_atom": -0.26, "energy_above_hull_meV_per_atom": 35, "cohesive_energy_eV_per_atom": 4.18, "band_gap_eV": 0.0, "states_at_fermi_level_per_eV_per_atom": 0.79, "unenhanced_sommerfeld_coefficient_mJ_per_K2_per_mol_of_atoms": 1.86, "density_g_per_cm3": 3.07, "volume_Å3_per_atom": 21.89, "magnetic_order": "ferromagnetic", "kind_of_order_is_decided_in_this_method": false, "net_moment_μB_per_formula_unit": 1.75, "dimensions_of_bonding": 3, "is_polar": false, "nearest_neighbours_Å": {"Sc–Al": 3.14, "Sc–Sc": 3.14}, "neighbours": {"Sc": "8 Sc at 3.14 Å and 4 Al at 3.14 Å [cuboctahedron]", "Al": "12 Sc at 3.14 Å [cuboctahedron]"}, "lowest_mixture_of_other_formulas": [{"formula": "Sc2Al", "space_group": "P6_3/mmc", "share_of_atoms": 0.75, "formation_energy_eV_per_atom": -0.376, "structure_is_from": "the Materials Project"}, {"formula": "Sc", "share_of_atoms": 0.25}], "energy_above_that_mixture_meV_per_atom": 22}, "notes_on_the_results": {"notes": ["The crystal lies 35 meV per atom above another structure of this formula, one from the Materials Project in space group P6_3/mmc. That structure has a formation energy of −0.295 eV per atom and 21.8 Å³ per atom, and is listed with 8 atoms in its primitive cell. On its own mesh of k-points, that structure's gap is zero in r²SCAN.", "The magnetic order is undecided, since the lowest states are too close to rank with confidence."]}, "run_times": {"relaxation_and_ground_state": ["The learned potential PET-MAD, first guess at the structure, which DFT may not use (4 atoms): 12 s on 4 vCPUs (AMD EPYC).", "r²SCAN single point, 8 runs: from 4 s (4 atoms, 500 k-points, light settings) to 13 s (8 atoms, 6×6×6 k-mesh, spin-polarised, light settings) on 4 vCPUs (AMD EPYC), summing to 65 s.", "r²SCAN single point (16 atoms, 108 k-points, spin-polarised, light settings): 7 s on 16 vCPUs (AMD EPYC).", "r²SCAN relaxation (4 atoms, 500 k-points, spin-polarised, 4 steps): 9 s on 4 vCPUs (AMD EPYC).", "r²SCAN relaxation, 5 runs (spin-polarised): from 8 s (4 atoms, 2,916 k-points, 4 steps) to 30 s (8 atoms, 1,728 k-points, 5 steps) on 16 vCPUs (AMD EPYC), summing to 71 s.", "r²SCAN single point with band energies (4 atoms, 3,456 k-points, bands at 118 k-points, spin-polarised): 27 s on 4 vCPUs (Intel Xeon).", "Together these used 28 vCPU-minutes."]}}